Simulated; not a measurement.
{"formula": "TaFe4Sn", "space_group": "F-43m", "property": "magnetocrystalline anisotropy and orbital moments", "method": {"name": "r²SCAN with spin–orbit coupling, by second variation with a local stand-in for r²SCAN's exchange–correlation kernel in the spins' response", "program": "dft", "known_error": "We haven't tested its orbital moments against measurements."}, "notes": ["Orbital moments are means over a site's atoms, within atomic spheres, in second variation, and positive where parallel to the atom's spin.", "The finest k-mesh has 432 points, with 58 empty bands and a smearing of 0.1 eV.", "The remaining notes are on the crystal's structure and ground state.", "r²SCAN puts the magnetic metals Cr, Fe and Co too low in energy beside many of their compounds, so one that has been made can seem unstable, most of all where that element is among its competing phases. r²SCAN puts grey tin, the reference for Sn, about 0.1 eV per atom too far below white tin, the metal (against the real difference in Mehl et al., arXiv:2010.07168). So a metal's formation energy can be about 0.1 eV too high for each Sn atom, as our fit to measured intermetallics also finds, with a wide scatter. That changes its energy above the hull only where elemental Sn is a competing phase.", "The magnetic orders were compared without spin–orbit coupling, which is strong on Ta, and can change which is lowest.", "r²SCAN can give a metal moments that are too large, or that the real one lacks, and can choose the wrong order."], "values": {"anisotropy_constant_MJ_per_m3": null, "spin_magnetisation_T": 1.25, "orbital_moments_μB": {"spins along a": {"Ta": -0.052, "Fe": 0.06, "Sn": 0.004}}}, "structure": {"cell": {"a": 6.946}, "sites": [["Ta", "4a", 0, 0, 0], ["Fe", "16e", 0.6253, 0.6253, 0.6253], ["Sn", "4c", 0.25, 0.25, 0.25]], "relaxed_in": "r²SCAN", "starting_structure": "a calculated one from the Alexandria database"}, "ground_state": {"method": "r²SCAN", "program": "dft", "energy_above_hull_meV_per_atom": 21, "magnetic_order": "ferrimagnetic"}, "notes_on_the_results": {"notes": ["Spin–orbit coupling is added to the collinear state by second variation. In r²SCAN the spin moments within atomic spheres are Ta −0.80, Fe 2.62 μB.", "The crystal and its order are cubic, so to second order in the coupling no direction is favoured. The fourth-order constant that is left isn't calculated. In a metal it is usually some hundredths of a MJ/m³, but can be much more where an atom has a large orbital moment."]}, "run_times": {"this_property": ["r²SCAN single point with force-theorem magnetic anisotropy (6 atoms, 432 k-points, spin-polarised): 38 s on 4 vCPUs (AMD EPYC)."]}}